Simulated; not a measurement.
{"series": "on hydroxylated α-Al₂O₃(0001), with 15.3 bridging OH per nm²: PL₃ binds at O–H and loses L as HL", "what_changes": "the ligand L", "about": "These values are gathered from the members' own records, and the series may have further members that aren't given here. A pair of members is compared in the methods that have both. The methods disagree on it if two put it in opposite orders, each by more than any stated margin, and it's otherwise too close to tell if one is within that margin. Signs are counted likewise. A percentage is null where the mean size is within the margin. Agreement between methods doesn't show that they're right.", "quantities": [{"quantity": "the barrier from the lowest earlier minimum on the surface to the saddle, in eV", "methods_and_checks": ["Plane-wave PAW DFT on slabs in VASP 6.6.1, with no zero-point terms. A learned potential proposed the structures, r²SCAN+rVV10 converged them, and any other method is a single point on those. This sort of step missed our check against measurements. Against 4 measured apparent activation energies, of silanes with silica's OH and of water with Al–CH₃, with zero-point terms added, r²SCAN+rVV10 was off by 0.27 eV on average (31% of their mean size), and too low in 2. On the same structures the error was 0.26 eV (30%) in HSE06-D3(BJ), 0.28 eV (33%) in rev-vdW-DF2, 0.48 eV (56%) in RPBE. Of 5 differences over 0.3 eV between those cases, r²SCAN+rVV10 had the right sign in 3, and was off by 0.45 eV (55%) on average. One reference was measured in supercritical CO₂, and one is our slope through two measured rates. No barrier of a metal precursor, or on a nitride, was checked. As a rough test of energies, one molecule's ligand exchanges in r²SCAN+rVV10 released this share of a whole cycle's measured heat, which includes the film's condensation: 72% for Al₂O₃. These checks, and any counts of repeated searches, are from calculations in our DFT code, another code. On our DFT code's structures for 81 cases, VASP's barriers and energies differed from that code's by a mean 0.016 eV in r²SCAN+rVV10 (1.4% of their mean size), by 0.009 eV or less in HSE06-D3(BJ) and RPBE (under 1%), and by 0.031 eV in rev-vdW-DF2 (3%). In the 38 quickest of 64 cases that were repeated whole, r²SCAN+rVV10's values differed by a median 0.013 eV (1%). But three of those searches ended with another path or site, and had values up to fourfold, or 1.5 eV, apart. RPBE has no dispersion term, so can put a state that dispersion binds, as it does a large adsorbed molecule, far too high. The methods' agreement is therefore also counted without it."], "members": [{"member": "Cl", "r²SCAN+rVV10": 0.72, "HSE06-D3(BJ)": 0.8, "rev-vdW-DF2": 0.56, "RPBE": 0.88}, {"member": "NMe₂", "note": "Its own record lists a doubt.", "r²SCAN+rVV10": 2.23, "HSE06-D3(BJ)": 2.45, "rev-vdW-DF2": 2.07, "RPBE": 2.95}], "agreement": {"margin": 0.03, "all methods but RPBE": {"on_each_member's_sign": {"agree": 2, "disagree": 0}, "on_each_pair's_order": {"agree": 1, "disagree": 0}}, "all methods": {"on_each_member's_sign": {"agree": 2, "disagree": 0}, "on_each_pair's_order": {"agree": 1, "disagree": 0}}, "HSE06-D3(BJ) against r²SCAN+rVV10": {"on_each_member's_sign": {"agree": 2, "disagree": 0}, "on_each_pair's_order": {"agree": 1, "disagree": 0}, "mean_difference": 0.15, "mean_absolute_difference_as_percent_of_the_mean_size": 10.2, "mean_absolute_difference_in_changes_between_members_as_percent_of_their_mean_size": 9.3}, "rev-vdW-DF2 against r²SCAN+rVV10": {"on_each_member's_sign": {"agree": 2, "disagree": 0}, "on_each_pair's_order": {"agree": 1, "disagree": 0}, "mean_difference": -0.16, "mean_absolute_difference_as_percent_of_the_mean_size": 10.8, "mean_absolute_difference_in_changes_between_members_as_percent_of_their_mean_size": 0.0}, "RPBE against r²SCAN+rVV10": {"on_each_member's_sign": {"agree": 2, "disagree": 0}, "on_each_pair's_order": {"agree": 1, "disagree": 0}, "mean_difference": 0.44, "mean_absolute_difference_as_percent_of_the_mean_size": 29.8, "mean_absolute_difference_in_changes_between_members_as_percent_of_their_mean_size": 37.1}}}, {"quantity": "the largest rise on the whole way from the reactants to the products, any desorption included, in eV", "methods_and_checks": ["Plane-wave PAW DFT on slabs in VASP 6.6.1, with no zero-point terms. A learned potential proposed the structures, r²SCAN+rVV10 converged them, and any other method is a single point on those. This sort of step missed our check against measurements. Against 4 measured apparent activation energies, of silanes with silica's OH and of water with Al–CH₃, with zero-point terms added, r²SCAN+rVV10 was off by 0.27 eV on average (31% of their mean size), and too low in 2. On the same structures the error was 0.26 eV (30%) in HSE06-D3(BJ), 0.28 eV (33%) in rev-vdW-DF2, 0.48 eV (56%) in RPBE. Of 5 differences over 0.3 eV between those cases, r²SCAN+rVV10 had the right sign in 3, and was off by 0.45 eV (55%) on average. One reference was measured in supercritical CO₂, and one is our slope through two measured rates. No barrier of a metal precursor, or on a nitride, was checked. As a rough test of energies, one molecule's ligand exchanges in r²SCAN+rVV10 released this share of a whole cycle's measured heat, which includes the film's condensation: 72% for Al₂O₃. These checks, and any counts of repeated searches, are from calculations in our DFT code, another code. On our DFT code's structures for 81 cases, VASP's barriers and energies differed from that code's by a mean 0.016 eV in r²SCAN+rVV10 (1.4% of their mean size), by 0.009 eV or less in HSE06-D3(BJ) and RPBE (under 1%), and by 0.031 eV in rev-vdW-DF2 (3%). In the 38 quickest of 64 cases that were repeated whole, r²SCAN+rVV10's values differed by a median 0.013 eV (1%). But three of those searches ended with another path or site, and had values up to fourfold, or 1.5 eV, apart. RPBE has no dispersion term, so can put a state that dispersion binds, as it does a large adsorbed molecule, far too high. The methods' agreement is therefore also counted without it."], "members": [{"member": "Cl", "r²SCAN+rVV10": 0.72, "HSE06-D3(BJ)": 0.8, "rev-vdW-DF2": 0.6, "RPBE": 1.09}, {"member": "NMe₂", "note": "Its own record lists a doubt.", "r²SCAN+rVV10": 2.23, "HSE06-D3(BJ)": 2.45, "rev-vdW-DF2": 2.07, "RPBE": 3.2}], "agreement": {"margin": 0.03, "all methods but RPBE": {"on_each_member's_sign": {"agree": 2, "disagree": 0}, "on_each_pair's_order": {"agree": 1, "disagree": 0}}, "all methods": {"on_each_member's_sign": {"agree": 2, "disagree": 0}, "on_each_pair's_order": {"agree": 1, "disagree": 0}}, "HSE06-D3(BJ) against r²SCAN+rVV10": {"on_each_member's_sign": {"agree": 2, "disagree": 0}, "on_each_pair's_order": {"agree": 1, "disagree": 0}, "mean_difference": 0.15, "mean_absolute_difference_as_percent_of_the_mean_size": 10.2, "mean_absolute_difference_in_changes_between_members_as_percent_of_their_mean_size": 9.3}, "rev-vdW-DF2 against r²SCAN+rVV10": {"on_each_member's_sign": {"agree": 2, "disagree": 0}, "on_each_pair's_order": {"agree": 1, "disagree": 0}, "mean_difference": -0.14, "mean_absolute_difference_as_percent_of_the_mean_size": 9.5, "mean_absolute_difference_in_changes_between_members_as_percent_of_their_mean_size": 2.6}, "RPBE against r²SCAN+rVV10": {"on_each_member's_sign": {"agree": 2, "disagree": 0}, "on_each_pair's_order": {"agree": 1, "disagree": 0}, "mean_difference": 0.67, "mean_absolute_difference_as_percent_of_the_mean_size": 45.4, "mean_absolute_difference_in_changes_between_members_as_percent_of_their_mean_size": 39.7}}}, {"quantity": "the saddle's energy from the gas, in eV", "methods_and_checks": ["Plane-wave PAW DFT on slabs in VASP 6.6.1, with no zero-point terms. A learned potential proposed the structures, r²SCAN+rVV10 converged them, and any other method is a single point on those. This sort of step missed our check against measurements. Against 4 measured apparent activation energies, of silanes with silica's OH and of water with Al–CH₃, with zero-point terms added, r²SCAN+rVV10 was off by 0.27 eV on average (31% of their mean size), and too low in 2. On the same structures the error was 0.26 eV (30%) in HSE06-D3(BJ), 0.28 eV (33%) in rev-vdW-DF2, 0.48 eV (56%) in RPBE. Of 5 differences over 0.3 eV between those cases, r²SCAN+rVV10 had the right sign in 3, and was off by 0.45 eV (55%) on average. One reference was measured in supercritical CO₂, and one is our slope through two measured rates. No barrier of a metal precursor, or on a nitride, was checked. As a rough test of energies, one molecule's ligand exchanges in r²SCAN+rVV10 released this share of a whole cycle's measured heat, which includes the film's condensation: 72% for Al₂O₃. These checks, and any counts of repeated searches, are from calculations in our DFT code, another code. On our DFT code's structures for 81 cases, VASP's barriers and energies differed from that code's by a mean 0.016 eV in r²SCAN+rVV10 (1.4% of their mean size), by 0.009 eV or less in HSE06-D3(BJ) and RPBE (under 1%), and by 0.031 eV in rev-vdW-DF2 (3%). In the 38 quickest of 64 cases that were repeated whole, r²SCAN+rVV10's values differed by a median 0.013 eV (1%). But three of those searches ended with another path or site, and had values up to fourfold, or 1.5 eV, apart. RPBE has no dispersion term, so can put a state that dispersion binds, as it does a large adsorbed molecule, far too high. The methods' agreement is therefore also counted without it."], "members": [{"member": "Cl", "r²SCAN+rVV10": 0.13, "HSE06-D3(BJ)": 0.11, "rev-vdW-DF2": -0.01, "RPBE": 1.09}, {"member": "NMe₂", "note": "Its own record lists a doubt.", "r²SCAN+rVV10": 1.39, "HSE06-D3(BJ)": 1.48, "rev-vdW-DF2": 1.31, "RPBE": 3.2}], "agreement": {"margin": 0.03, "all methods but RPBE": {"on_each_member's_sign": {"agree": 1, "disagree": 0, "too_close_to_tell": 1}, "on_each_pair's_order": {"agree": 1, "disagree": 0}}, "all methods": {"on_each_member's_sign": {"agree": 1, "disagree": 0, "too_close_to_tell": 1}, "on_each_pair's_order": {"agree": 1, "disagree": 0}}, "HSE06-D3(BJ) against r²SCAN+rVV10": {"on_each_member's_sign": {"agree": 2, "disagree": 0}, "on_each_pair's_order": {"agree": 1, "disagree": 0}, "mean_difference": 0.035, "mean_absolute_difference_as_percent_of_the_mean_size": 7.2, "mean_absolute_difference_in_changes_between_members_as_percent_of_their_mean_size": 8.7}, "rev-vdW-DF2 against r²SCAN+rVV10": {"on_each_member's_sign": {"agree": 1, "disagree": 0, "too_close_to_tell": 1}, "on_each_pair's_order": {"agree": 1, "disagree": 0}, "mean_difference": -0.11, "mean_absolute_difference_as_percent_of_the_mean_size": 14.5, "mean_absolute_difference_in_changes_between_members_as_percent_of_their_mean_size": 4.8}, "RPBE against r²SCAN+rVV10": {"on_each_member's_sign": {"agree": 2, "disagree": 0}, "on_each_pair's_order": {"agree": 1, "disagree": 0}, "mean_difference": 1.39, "mean_absolute_difference_as_percent_of_the_mean_size": 182.2, "mean_absolute_difference_in_changes_between_members_as_percent_of_their_mean_size": 67.5}}}, {"quantity": "the adsorption energy, in eV", "methods_and_checks": ["Plane-wave PAW DFT on slabs in VASP 6.6.1, with no zero-point terms. A learned potential proposed the structures, r²SCAN+rVV10 converged them, and any other method is a single point on those. This sort of step missed our check against measurements. Against 4 measured apparent activation energies, of silanes with silica's OH and of water with Al–CH₃, with zero-point terms added, r²SCAN+rVV10 was off by 0.27 eV on average (31% of their mean size), and too low in 2. On the same structures the error was 0.26 eV (30%) in HSE06-D3(BJ), 0.28 eV (33%) in rev-vdW-DF2, 0.48 eV (56%) in RPBE. Of 5 differences over 0.3 eV between those cases, r²SCAN+rVV10 had the right sign in 3, and was off by 0.45 eV (55%) on average. One reference was measured in supercritical CO₂, and one is our slope through two measured rates. No barrier of a metal precursor, or on a nitride, was checked. As a rough test of energies, one molecule's ligand exchanges in r²SCAN+rVV10 released this share of a whole cycle's measured heat, which includes the film's condensation: 72% for Al₂O₃. These checks, and any counts of repeated searches, are from calculations in our DFT code, another code. On our DFT code's structures for 81 cases, VASP's barriers and energies differed from that code's by a mean 0.016 eV in r²SCAN+rVV10 (1.4% of their mean size), by 0.009 eV or less in HSE06-D3(BJ) and RPBE (under 1%), and by 0.031 eV in rev-vdW-DF2 (3%). In the 38 quickest of 64 cases that were repeated whole, r²SCAN+rVV10's values differed by a median 0.013 eV (1%). But three of those searches ended with another path or site, and had values up to fourfold, or 1.5 eV, apart. RPBE has no dispersion term, so can put a state that dispersion binds, as it does a large adsorbed molecule, far too high. The methods' agreement is therefore also counted without it."], "members": [{"member": "Cl", "r²SCAN+rVV10": -0.59, "HSE06-D3(BJ)": -0.69, "rev-vdW-DF2": -0.57, "RPBE": 0.21}, {"member": "NMe₂", "note": "Its own record lists a doubt.", "r²SCAN+rVV10": -0.84, "HSE06-D3(BJ)": -0.97, "rev-vdW-DF2": -0.76, "RPBE": 0.26}], "agreement": {"margin": 0.03, "all methods but RPBE": {"on_each_member's_sign": {"agree": 2, "disagree": 0}, "on_each_pair's_order": {"agree": 1, "disagree": 0}}, "all methods": {"on_each_member's_sign": {"agree": 0, "disagree": 2}, "on_each_pair's_order": {"agree": 0, "disagree": 1}}, "HSE06-D3(BJ) against r²SCAN+rVV10": {"on_each_member's_sign": {"agree": 2, "disagree": 0}, "on_each_pair's_order": {"agree": 1, "disagree": 0}, "mean_difference": -0.115, "mean_absolute_difference_as_percent_of_the_mean_size": 16.1, "mean_absolute_difference_in_changes_between_members_as_percent_of_their_mean_size": 12.0}, "rev-vdW-DF2 against r²SCAN+rVV10": {"on_each_member's_sign": {"agree": 2, "disagree": 0}, "on_each_pair's_order": {"agree": 1, "disagree": 0}, "mean_difference": 0.05, "mean_absolute_difference_as_percent_of_the_mean_size": 7.0, "mean_absolute_difference_in_changes_between_members_as_percent_of_their_mean_size": 24.0}, "RPBE against r²SCAN+rVV10": {"on_each_member's_sign": {"agree": 0, "disagree": 2}, "on_each_pair's_order": {"agree": 0, "disagree": 1}, "mean_difference": 0.95, "mean_absolute_difference_as_percent_of_the_mean_size": 132.9, "mean_absolute_difference_in_changes_between_members_as_percent_of_their_mean_size": 120.0}}}, {"quantity": "the reaction energy, in eV", "methods_and_checks": ["Plane-wave PAW DFT on slabs in VASP 6.6.1, with no zero-point terms. A learned potential proposed the structures, r²SCAN+rVV10 converged them, and any other method is a single point on those. This sort of step missed our check against measurements. Against 4 measured apparent activation energies, of silanes with silica's OH and of water with Al–CH₃, with zero-point terms added, r²SCAN+rVV10 was off by 0.27 eV on average (31% of their mean size), and too low in 2. On the same structures the error was 0.26 eV (30%) in HSE06-D3(BJ), 0.28 eV (33%) in rev-vdW-DF2, 0.48 eV (56%) in RPBE. Of 5 differences over 0.3 eV between those cases, r²SCAN+rVV10 had the right sign in 3, and was off by 0.45 eV (55%) on average. One reference was measured in supercritical CO₂, and one is our slope through two measured rates. No barrier of a metal precursor, or on a nitride, was checked. As a rough test of energies, one molecule's ligand exchanges in r²SCAN+rVV10 released this share of a whole cycle's measured heat, which includes the film's condensation: 72% for Al₂O₃. These checks, and any counts of repeated searches, are from calculations in our DFT code, another code. On our DFT code's structures for 81 cases, VASP's barriers and energies differed from that code's by a mean 0.016 eV in r²SCAN+rVV10 (1.4% of their mean size), by 0.009 eV or less in HSE06-D3(BJ) and RPBE (under 1%), and by 0.031 eV in rev-vdW-DF2 (3%). In the 38 quickest of 64 cases that were repeated whole, r²SCAN+rVV10's values differed by a median 0.013 eV (1%). But three of those searches ended with another path or site, and had values up to fourfold, or 1.5 eV, apart. RPBE has no dispersion term, so can put a state that dispersion binds, as it does a large adsorbed molecule, far too high. The methods' agreement is therefore also counted without it."], "members": [{"member": "Cl", "r²SCAN+rVV10": -0.61, "HSE06-D3(BJ)": -0.74, "rev-vdW-DF2": -0.55, "RPBE": 0.12}, {"member": "NMe₂", "note": "Its own record lists a doubt.", "r²SCAN+rVV10": -0.48, "HSE06-D3(BJ)": -0.63, "rev-vdW-DF2": -0.41, "RPBE": 0.56}], "agreement": {"margin": 0.03, "all methods but RPBE": {"on_each_member's_sign": {"agree": 2, "disagree": 0}, "on_each_pair's_order": {"agree": 1, "disagree": 0}}, "all methods": {"on_each_member's_sign": {"agree": 0, "disagree": 2}, "on_each_pair's_order": {"agree": 1, "disagree": 0}}, "HSE06-D3(BJ) against r²SCAN+rVV10": {"on_each_member's_sign": {"agree": 2, "disagree": 0}, "on_each_pair's_order": {"agree": 1, "disagree": 0}, "mean_difference": -0.14, "mean_absolute_difference_as_percent_of_the_mean_size": 25.7, "mean_absolute_difference_in_changes_between_members_as_percent_of_their_mean_size": 15.4}, "rev-vdW-DF2 against r²SCAN+rVV10": {"on_each_member's_sign": {"agree": 2, "disagree": 0}, "on_each_pair's_order": {"agree": 1, "disagree": 0}, "mean_difference": 0.065, "mean_absolute_difference_as_percent_of_the_mean_size": 11.9, "mean_absolute_difference_in_changes_between_members_as_percent_of_their_mean_size": 7.7}, "RPBE against r²SCAN+rVV10": {"on_each_member's_sign": {"agree": 0, "disagree": 2}, "on_each_pair's_order": {"agree": 1, "disagree": 0}, "mean_difference": 0.885, "mean_absolute_difference_as_percent_of_the_mean_size": 162.4, "mean_absolute_difference_in_changes_between_members_as_percent_of_their_mean_size": 238.5}}}]}